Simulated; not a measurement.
{"what": "The least recoil energy that knocks SiH off a surface, as in sputtering and in the ion step of plasma atomic layer etching", "surface": "Si₀.₅Ge₀.₅(100)-(2×1), with one H on each dimer atom", "kick": "It's given to the group SiH, led by its Si, along the outward normal.", "series": "Other records change the material, its ending, the modifier, its coverage, the kicked atoms or the angle.", "method": "Born–Oppenheimer molecular dynamics in plane-wave PAW DFT, with r²SCAN in VASP, a cutoff of 400 eV and no dipole correction. It has a shifted 2×2 mesh, Gaussian smearing of 0.08 eV, whose free energy it follows, and the PAW files Ge, H and Si.", "search": "The kicked atoms are given one common velocity, and the rest start still, at 0 K. Velocity Verlet moves them on VASP's forces, with no thermostat and a time step that keeps each move under about 0.1 Å. As bonds stretch, the electrons are solved again from spin-polarised starts, and a lower state is taken. A trial near the threshold then goes back to about where that state became the lower. The energy that it still gains is added to the outward motion of the kicked atoms and their ligands. A trial ends once the leading atom has turned back, or has come clear, with whatever it carries, by 2.5 Å more than the covalent radii's sum and at least 4 Å, or by 0.8 Å less once it's over the whole slab and pulled by under 0.2 eV/Å. One that does neither in 1.6 ps or 700 steps, or that nears the slab's next image, counts as not leaving. One that is clear counts as leaving if it has energy to spare. That is its kinetic energy along the normal, less the binding that remains and the numerical drift of the total energy, of which a hot molecule, or one with atoms that weren't kicked, is charged only its rise's share. The binding comes from the slab and the fragment calculated apart, each neutral and as it stands. Kicks are tried until one that takes it off and one that doesn't lie within 6%. That assumes that a stronger kick never does less, which can fail where the atom runs into others or can take them with it. Where that seemed likely, a weaker kick was tried too.", "limits": "This is one site and one direction, and counts only the first flight. What leaves is taken to be neutral, and the electrons stay in their lowest state that was found. Their total spin is free to change, which a real flight may be too quick for, and would then cost more. There are no vibrations, which would spread the threshold, and no spin–orbit coupling, which would lower it for a heavy open-shell atom. It isn't the ion energy at which sputtering begins, since an ion passes on only part of its energy, and that has to be turned outwards.", "check_against_measurements": "Three thresholds in r²SCAN were checked against electron-beam damage. A threshold's largest part is the energy to free an atom, which was checked by 24 elements' cohesive energies, without zero-point or spin–orbit terms. In r²SCAN those are a mean of 0.36 eV (6%) off, and the differences between elements 0.51 eV (25%), of which 94% have the right sign. The three thresholds meet the marks that were set beforehand, and those differences miss theirs, of 20%. Neither check has a surface of this sort, so it's unchecked.", "slab": "Ge₂₈H₂₄Si₂₈, over 122 Å². The slab was cut from the bulk crystal, with 7 atomic layers and an H-capped back. The lowest 2 layers and their H are held. The alloy is one random arrangement, with each layer half Ge and every dimer Si–Ge, whereas Ge gathers at a real face. Its lattice is r²SCAN+rVV10's, from our DFT code. Its free atoms were relaxed in r²SCAN in VASP, to a largest force of 0.03 eV/Å.", "threshold_in_r²SCAN": {"eV": 8.79, "between_eV": [8.662, 8.925], "found": "as the middle of those two kicks, to within 1.5%", "the_Si_leaves_just_above_it_as": "SiH", "ratio_to_the_frozen_removal_energy": 1.3, "note": "After a kick of 8.662 eV, SiH turns back, with any bonds to the slab stretched far or broken. It then still has 0.8 eV of sideways motion, and wasn't followed further, so it might bounce off, and a kick under this threshold remove it in the end."}, "the_kicked_atoms": {"about": "In r²SCAN, before the kick. Bonds are judged by distance, up to 1.25 times the covalent radii's sum, but none is counted between a compound's cations, and only one for an H on a non-metal. Bader's charges scatter by about 0.1 e between like atoms, and divide a bond between the host's own atoms unreliably.", "kicked_mass_Da": 29.1, "depth_of_the_Si_under_the_highest_atom_Å": 1.5, "bonds_to_the_rest_Å": {"Si–Ge": [2.4, 2.45], "Si–Si": [2.35]}, "bonds_within_the_group_Å": {"Si–H": [1.49]}, "Bader_charges_e": {"the_kicked_Si": 0.81, "the_whole_group": 0.2, "mean_of_the_atoms_that_hold_it": {"Ge": 0.04, "Si": 0.11}}, "the_slab's_gap_on_these_k_points_eV": 1.71}, "frozen_removal_energy": {"about": "The energy to take the kicked atoms far away with every atom frozen, theirs and the slab's, as single points on the r²SCAN structure. The slab and the free atoms are each neutral, and each the lowest that a few starting spins led to. The other methods start from r²SCAN's electronic states, and only rVV10 has long-range dispersion. Nothing relaxes, so it's more than a desorption energy.", "eV": {"r²SCAN": 6.76, "r²SCAN+rVV10": 6.92, "PBEsol": 6.77, "RPBE": 5.95, "HSE06": 6.83}, "the_methods": "agree that it costs energy", "spread_eV": 0.97, "spread_%_of_r²SCAN's": 14.3, "moments_in_r²SCAN_μB": {"free SiH": 1, "the slab that is left": 1.0}}, "trials_in_r²SCAN": [{"kick_eV": 8.662, "outcome": "the Si turned back, while still moving fast sideways", "after_fs": 188, "steps_calculated": 165, "highest_rise_of_the_group's_centre_Å": 4.29, "gained_by_changes_of_spin_state_eV": 0.17, "drift_of_the_total_energy_%_of_the_kick": -0.5}, {"kick_eV": 8.925, "outcome": "SiH leaves", "after_fs": 145, "steps_calculated": 114, "highest_rise_of_the_group's_centre_Å": 4.75, "kinetic_energy_along_the_normal_eV": 0.36, "binding_that_remains_eV": 0.13, "spare_eV": 0.27, "gained_by_changes_of_spin_state_eV": 0.21, "drift_of_the_total_energy_%_of_the_kick": -0.9}, {"kick_eV": 9.195, "outcome": "SiH leaves", "after_fs": 121, "steps_calculated": 92, "highest_rise_of_the_group's_centre_Å": 4.83, "kinetic_energy_along_the_normal_eV": 1.08, "binding_that_remains_eV": 0.14, "spare_eV": 0.95, "gained_by_changes_of_spin_state_eV": 0.01, "drift_of_the_total_energy_%_of_the_kick": -0.2}, {"kick_eV": 9.761, "outcome": "SiH leaves", "after_fs": 98, "steps_calculated": 69, "highest_rise_of_the_group's_centre_Å": 4.47, "kinetic_energy_along_the_normal_eV": 1.7, "binding_that_remains_eV": 0.07, "spare_eV": 1.66, "gained_by_changes_of_spin_state_eV": 0.2, "drift_of_the_total_energy_%_of_the_kick": -0.5}], "tests_of_the_method": {"The frozen removal energy in r²SCAN on a Γ-centred 3×3 mesh": {"eV": 6.76, "difference_eV": 0.0, "difference_%": 0.0}}, "structure": {"about": "In Å, with atoms counted from 0.", "cell": [[11.067, 0.0, 0.0], [0.0, 11.067, 0.0], [0.0, 0.0, 24.6]], "symbols": ["Si", "Si", "Ge", "Si", "Ge", "Si", "Ge", "Ge", "Ge", "Si", "Ge", "Si", "Si", "Si", "Ge", "Ge", "Si", "Ge", "Ge", "Si", "Ge", "Si", "Si", "Ge", "Si", "Ge", "Si", "Ge", "Si", "Ge", "Ge", "Si", "Ge", "Si", "Si", "Ge", "Si", "Ge", "Ge", "Si", "Ge", "Si", "Si", "Ge", "Ge", "Ge", "Si", "Si", "Si", "Ge", "Si", "Ge", "Si", "Ge", "Si", "Ge", "H", "H", "H", "H", "H", "H", "H", "H", "H", "H", "H", "H", "H", "H", "H", "H", "H", "H", "H", "H", "H", "H", "H", "H"], "positions": [[8.3, 5.533, 2.959], [0.0, 8.3, 2.959], [8.3, 0.0, 2.959], [0.0, 2.767, 2.959], [2.767, 5.533, 2.959], [5.533, 8.3, 2.959], [2.767, 0.0, 2.959], [5.533, 2.767, 2.959], [9.683, 4.15, 4.343], [1.383, 6.917, 4.343], [9.683, 9.683, 4.343], [1.383, 1.383, 4.343], [4.15, 4.15, 4.343], [6.917, 6.917, 4.343], [4.15, 9.683, 4.343], [6.917, 1.383, 4.343], [0.055, 5.512, 5.702], [2.754, 8.278, 5.742], [11.064, 0.047, 5.761], [2.722, 2.809, 5.672], [5.534, 5.534, 5.721], [8.256, 8.3, 5.685], [5.55, 11.046, 5.715], [8.334, 2.74, 5.787], [1.366, 4.125, 7.134], [4.163, 6.92, 7.224], [1.399, 9.705, 7.058], [4.115, 1.384, 6.985], [6.936, 4.166, 7.061], [9.664, 6.899, 6.986], [6.907, 9.665, 7.171], [9.717, 1.401, 7.233], [2.729, 5.491, 8.616], [5.537, 8.306, 8.647], [2.767, 11.056, 8.361], [5.536, 2.775, 8.365], [8.276, 5.544, 8.36], [11.053, 8.326, 8.363], [8.342, 11.059, 8.639], [0.038, 2.762, 8.582], [4.227, 4.078, 9.95], [6.988, 6.837, 9.846], [4.083, 9.777, 9.839], [6.827, 1.436, 9.937], [9.633, 4.238, 9.854], [1.286, 6.985, 9.929], [9.784, 9.611, 9.916], [1.457, 1.285, 9.824], [6.066, 5.081, 11.116], [8.8, 7.782, 11.122], [4.993, 0.453, 11.114], [7.776, 3.325, 11.162], [10.526, 6.05, 11.139], [2.265, 8.878, 11.125], [0.508, 10.594, 11.073], [3.258, 2.177, 11.147], [7.483, 4.721, 2.046], [9.133, 6.326, 2.044], [0.831, 9.102, 2.049], [10.237, 7.505, 2.044], [7.467, 10.225, 2.018], [9.121, 0.841, 2.006], [10.257, 1.954, 2.036], [0.807, 3.582, 2.037], [3.584, 6.371, 2.0], [1.93, 4.685, 2.029], [6.342, 9.119, 2.042], [4.724, 7.488, 2.036], [1.928, 10.234, 2.017], [3.598, 0.842, 2.015], [6.372, 3.599, 2.017], [4.704, 1.916, 2.021], [5.721, 5.489, 12.507], [8.372, 8.155, 12.558], [5.344, 0.043, 12.503], [8.187, 2.981, 12.611], [10.865, 5.653, 12.534], [2.665, 8.533, 12.577], [0.165, 11.002, 12.465], [2.829, 2.523, 12.589]], "held_atoms": [0, 1, 2, 3, 4, 5, 6, 7, 8, 9, 10, 11, 12, 13, 14, 15, 56, 57, 58, 59, 60, 61, 62, 63, 64, 65, 66, 67, 68, 69, 70, 71], "kicked_atoms": [48, 72], "direction_of_the_kick": [0, 0, 1], "moves_of_over_0.2_Å_by_the_end_of_the_trial_at_8.925_eV": {"Si 36": [-0.13, -0.1, 0.17], "Ge 40": [0.18, 0.28, 0.12], "Si 41": [-0.21, -0.08, 0.06], "Ge 43": [0.05, 0.18, 0.23], "Ge 44": [-0.24, -0.05, 0.28], "Si 48": [1.35, -1.15, 4.76], "Ge 49": [-0.16, -0.11, 0.11], "Ge 51": [0.27, -0.32, 0.69], "H 72": [0.49, -1.43, 4.3], "H 75": [0.78, -0.82, 0.19]}}, "run_times": ["r²SCAN relaxation in VASP (80 atoms): 371 s on 32 vCPUs (AMD EPYC).", "single point in VASP (r²SCAN), 7 runs (78 to 80 atoms): 66 to 698 s each on 32 vCPUs (AMD EPYC, Intel Xeon).", "single points of a free atom or molecule in VASP, in several spin states (r²SCAN), 4 runs (2 atoms): 36 to 47 s each on 16 vCPUs (AMD EPYC, Intel Xeon).", "a leg of a r²SCAN trajectory in VASP, 15 runs (80 atoms): 2,316 to 4,639 s each on 32 vCPUs (AMD EPYC, Intel Xeon).", "single points in VASP (r²SCAN, r²SCAN+rVV10, PBEsol, RPBE), 2 runs (78 to 80 atoms): 171 to 376 s each on 32 vCPUs (AMD EPYC, Intel Xeon).", "single points of a free atom or molecule in VASP, in several spin states (r²SCAN, r²SCAN+rVV10, PBEsol, RPBE) (2 atoms): 63 s on 16 vCPUs (AMD EPYC).", "r²SCAN single point in VASP, with Bader's charges by critic2 (80 atoms): 160 s on 32 vCPUs (AMD EPYC).", "single points in VASP (r²SCAN, HSE06), 2 runs (78 to 80 atoms): 586 to 1,627 s each on 32 vCPUs (AMD EPYC).", "single points of a free atom or molecule in VASP, in several spin states (r²SCAN, HSE06) (2 atoms): 60 s on 16 vCPUs (AMD EPYC)."]}